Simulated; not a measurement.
{"film": "amorphous Si₂N₂O", "guest": "Pt", "charge": "0", "method": "Plane-wave PAW DFT in our DFT code, at Γ, in fixed periodic cells with one added atom of the guest. Many starts were proposed by a learned potential, and r²SCAN found every structure here, with a cutoff of 330 eV, coarse grids and a held total spin. Energies are single points at those structures, with a free spin and the program's search for lower electronic states, in r²SCAN, r²SCAN+rVV10 and PBEsol at 570 eV, and in HSE06 and DD-PBE0 at 510 eV. (The cutoffs are smooth, and the program's warnings quote their upper ends, 10% higher.) Another method may prefer another site, spin or path than r²SCAN's. DD-PBE0 is PBE0 with 1/ε∞ of exact exchange, here 0.3. A full shell with a wide gap was tested for a magnetic state only in r²SCAN. There is no spin–orbit coupling, and no thermal or zero-point term. A cell's highest filled and lowest empty Kohn–Sham levels are given where they lie at the guest, shifted for its images, which can put them outside the gap.", "cells": "The film is modelled by 6 periodic cells, with no surface, which were chosen from 32 for a low energy, a wide gap and few dangling bonds. First the learned potential PET-MAD-S 1.6 quenched 1 from the melt at a median rate of about 60 K/ps, with springs to keep hot anions from pairing; learned NEP potentials quenched 5 from the melt at a median rate of about 4 K/ps and a chosen density, with springs against gas molecules, and the learned PET-MAD-S 1.6 annealed those. r²SCAN, in an earlier build of our DFT code, then aged each by keeping whichever of over 100 local disturbances lowered it, and r²SCAN+rVV10 relaxed it to zero stress. This record uses 3 of them.", "check_against_measurements": "This film and charge haven't been checked. In the method's main check, which it missed, singly charged ions' barriers in SiO₂ and As₂Se₃ were about a quarter too low. Six looser comparisons were from 56% too low to 31% too high, and four disputed or doubtful measurements were missed by factors of 2 to 9.", "known_errors": "Cells' barriers scatter by a median 21% of their mean. A missed chain leaves a barrier too high, and a missed site too low. Searched twice as hard from another seed, 11 barriers under 2.8 eV moved by a mean of 7% (37% at worst). Higher ones are usually too high: 11 moved by a mean of 12% (39% at worst), mostly downwards. The RPA, at r²SCAN's structures, differed from 113 full shells' barriers by a mean of 4%, and VASP's r²SCAN from 14 barriers by 1%. In cells four times as large, 9 barriers at charge +1 moved by a mean of 1.4%, and 3 other saddles weren't found again. Real films have rarer and deeper traps, and other defects, than a few small cells do.", "film_alone": {"atoms_in_a_cell": {"N": 44, "O": 22, "Si": 44}, "density_g_per_cm3": 2.84, "r²SCAN_permittivity_at_Γ_as_a_median_of_three_cells": {"static": 6.3, "optical": 3.3}, "gap_at_Γ_eV": {"r²SCAN": 3.74, "r²SCAN+rVV10": 3.68, "PBEsol": 3.19, "HSE06": 4.68, "DD-PBE0": 5.89}, "flaws_summed_over_these_cells": {"O with 3 bonds": 1, "Si with 5 bonds": 1, "N with 4 bonds": 1, "N with 2 bonds": 1}}, "definitions": "A cell's barrier is the highest top on the lowest chain of hops found that takes the guest from its lowest site to a site at least 10 Å away, and counts from the lowest site. The search, in r²SCAN, pulled the guest from the low sites in many directions, ran elastic bands between some of them, converged the saddles that mattered, and relaxed to both sides of each. The other methods were run only at the first site and r²SCAN's one or two highest tops, so they can miss their own highest. It's that atom's own barrier, with no field and no other defect. The charge is the whole cell's, and the barrier has no correction for its images. The film's strain energy is that of its atoms as they stand, with the guest taken away, over the untouched film. Its lasting change compares the last site with the first, each emptied and relaxed. Two of the film's atoms count as bonded up to 0.33 Å over their covalent radii's sum, unless both are Si, Ge, B or P and they share two or more N, O or C neighbours. A bond is listed as broken or made only if their distance also changes by over 0.5 Å, and a metal's contacts with metals, Si or Ge aren't listed.", "this_charge's_mean_energy_over_the_stablest_at_mid-gap_eV": {"r²SCAN": 0.0, "HSE06": 0.0}, "mean_barrier_eV": {"r²SCAN": 3.13, "r²SCAN+rVV10": 3.15, "PBEsol": 2.97, "HSE06": 3.03, "DD-PBE0": 3.04}, "methods_spread_percent_of_r²SCAN's": 6, "methods_agree_on_the_cells'_order": true, "rates": {"about": "log₁₀ of the rate a second of such a move, from each method's mean barrier, with an assumed prefactor of 10¹³ a second, no field, and the film and the charge unchanged. An error of 0.2 eV is 1.5 powers of ten at 400 °C.", "100 °C": {"r²SCAN": -29.3, "r²SCAN+rVV10": -29.5, "PBEsol": -27.1, "HSE06": -27.9, "DD-PBE0": -28.1, "r²SCAN's_slowest_and_fastest_cells": [-36.3, -20.3]}, "400 °C": {"r²SCAN": -10.4, "r²SCAN+rVV10": -10.6, "PBEsol": -9.2, "HSE06": -9.7, "DD-PBE0": -9.8, "r²SCAN's_slowest_and_fastest_cells": [-14.3, -5.5]}}, "by_cell": {"cell 1": {"search": "10 paths that a learned potential proposed, 267 pulls and 20 bands met 81 sites and 44 converged saddles, in 9,187 force calls, of which the last 5,049 gained little or nothing.", "barrier_eV": {"r²SCAN": 3.65, "r²SCAN+rVV10": 3.66, "PBEsol": 3.59, "HSE06": 3.57, "DD-PBE0": 3.59}, "r²SCAN": {"lowest_site": {"film's_bonds_changed": "none", "neighbours_Å": "N 2.10, N 2.11, Si 2.22, Si 2.40", "guest's_Bader_charge_e": -0.46, "cell's_moment_μB": 0, "film's_strain_energy_eV": 1.57, "atoms_within_3.6_Å_of_the_guest_xyz": "N -1.46 -1.25 -0.84; N 1.67 1.28 -0.08; Si 0.82 0.73 -1.93; Si -2.35 0.38 -0.31; O -0.37 0.04 2.70; N -2.16 1.66 1.00; Si -0.58 -1.61 -2.40; N 2.18 -0.38 1.95; N -0.27 -0.06 -3.04; Si 3.01 0.54 0.72; N 0.43 2.41 -1.98; Si 1.12 2.91 -0.47; Si 1.13 0.59 2.89; N 0.91 -2.39 -2.11; Si -1.81 -2.80 -0.11; O 2.25 0.08 -2.47; O -0.52 -3.26 0.78; N -3.46 -0.44 0.80"}, "highest_top": {"distance_from_the_lowest_site_Å": 4.5, "film's_bonds_changed_since_then": "none", "neighbours_Å": "O 2.08, O 2.32, N 2.45, Si 2.47", "guest's_Bader_charge_e": -0.12, "cell's_moment_μB": 0, "highest_filled_level": {"over_the_film's_valence_edge_eV": 1.1, "share_on_the_guest": 0.7}, "lowest_empty_level": {"over_the_film's_valence_edge_eV": 3.5, "share_on_the_guest": 0.38}, "film's_strain_energy_eV": 1.42, "atoms_within_3.6_Å_of_the_guest_xyz": "O -1.46 -0.15 1.47; O 0.35 0.07 -2.29; N 1.70 -1.64 -0.66; Si 2.01 -1.05 0.97; Si -2.46 -1.01 0.38; Si -0.47 -0.88 2.63; N -2.49 -0.35 -1.32; N 1.21 -0.51 2.56; Si 1.67 -0.94 -2.15; Si -1.18 -0.55 -2.59; N 3.26 0.10 0.53; N -2.08 -2.68 0.04; N -0.96 -2.24 -2.56"}, "hops": [{"top_eV": 2.92, "neighbours_at_the_top_Å": "N 2.05, Si 2.21, N 2.26, Si 2.43", "next_site_eV": 2.49, "neighbours_there_Å": "N 2.01, N 2.10, Si 2.40, Si 2.90", "guest_moves_Å": 2.8, "film's_largest_move_Å": 0.5, "lesser_sites_passed": 1}, {"top_eV": 3.65, "neighbours_at_the_top_Å": "O 2.08, O 2.32, N 2.45, Si 2.47", "next_site_eV": 2.87, "neighbours_there_Å": "O 2.13, O 2.21", "guest_moves_Å": 4.0, "film's_largest_move_Å": 0.4, "lesser_sites_passed": 2}, {"top_eV": 3.46, "neighbours_at_the_top_Å": "O 2.19, O 2.35, O 2.46, Si 2.54", "next_site_eV": 2.73, "neighbours_there_Å": "O 2.02, O 2.06, Si 2.93", "guest_moves_Å": 2.3, "film's_largest_move_Å": 0.6, "lesser_sites_passed": 1}, {"top_eV": 3.27, "neighbours_at_the_top_Å": "O 2.07, O 2.29, Si 2.31, Si 2.99", "next_site_eV": 0.13, "neighbours_there_Å": "N 2.08, N 2.10, Si 2.21", "guest_moves_Å": 2.8, "film's_largest_move_Å": 0.6}, {"top_eV": 3.15, "neighbours_at_the_top_Å": "O 2.11, Si 2.35, N 2.64, Si 2.69", "next_site_eV": 2.82, "neighbours_there_Å": "O 2.00, N 2.32, Si 2.33, O 2.36", "guest_moves_Å": 3.5, "film's_largest_move_Å": 0.6}, {"top_eV": 3.43, "neighbours_at_the_top_Å": "O 1.94, Si 2.15, N 2.60", "next_site_eV": 2.32, "neighbours_there_Å": "N 1.99, N 2.30, Si 2.31, Si 2.58, N 2.66", "guest_moves_Å": 2.7, "film's_largest_move_Å": 0.7, "lesser_sites_passed": 2}], "film's_bonds_changed_at_the_end": {"broken": {"Si–N": 1}}, "lasting_change_in_the_film_eV": 0.0}}, "cell 2": {"search": "301 pulls and 19 bands met 70 sites and 30 converged saddles, in 8,552 force calls, of which the last 3,922 gained little or nothing.", "barrier_eV": {"r²SCAN": 2.47, "r²SCAN+rVV10": 2.47, "PBEsol": 2.18, "HSE06": 2.37, "DD-PBE0": 2.4}, "r²SCAN": {"lowest_site": {"film's_bonds_changed": {"broken": {"Si–N": 1}}, "neighbours_Å": "N 2.07, Si 2.20, N 2.23", "guest's_Bader_charge_e": -0.36, "cell's_moment_μB": 0, "highest_filled_level": {"over_the_film's_valence_edge_eV": 0.52, "share_on_the_guest": 0.51}, "film's_strain_energy_eV": 2.08, "atoms_within_3.6_Å_of_the_guest_xyz": "N 1.15 -1.33 1.09; Si 1.98 0.44 -0.86; N -1.18 0.97 -1.63; O -0.96 -2.07 -1.50; O -1.54 1.15 1.98; Si -1.65 -0.73 -2.12; Si 0.02 -2.12 2.03; N 1.54 0.74 -2.54; N 2.44 1.88 0.05; Si 0.12 1.76 -2.61; O -1.31 -1.33 2.59; O 0.37 3.05 1.08; N 3.16 -0.79 -0.60; Si 2.63 -2.02 0.51; Si -0.90 2.66 1.99; Si 1.31 3.20 -0.23; Si -2.96 1.24 -1.35; Si -1.60 -3.11 -0.45; N -3.19 -0.46 -1.49; N -0.80 -3.31 1.05"}, "highest_top": {"distance_from_the_lowest_site_Å": 8.3, "film's_bonds_changed_since_then": {"made": {"Si–N": 1}}, "neighbours_Å": "N 2.04, Si 2.38, N 2.42, Si 2.60, O 2.61, Si 2.76", "guest's_Bader_charge_e": -0.24, "cell's_moment_μB": 0, "highest_filled_level": {"over_the_film's_valence_edge_eV": 0.87, "share_on_the_guest": 0.61}, "film's_strain_energy_eV": 1.04, "atoms_within_3.6_Å_of_the_guest_xyz": "N -0.83 1.86 -0.07; Si -1.12 0.98 -1.85; N 1.44 -1.71 -0.92; Si 1.90 -1.62 0.74; O -2.15 -1.35 0.61; Si 0.60 2.53 -0.79; Si 0.56 -1.19 -2.42; N 0.48 -2.21 1.58; N -1.15 -0.66 -2.49; N 0.39 1.71 -2.27; N 2.62 -0.20 1.32; Si -1.26 -1.96 1.84; N 2.11 2.32 -0.11; Si -1.29 3.02 1.08"}, "hops": [{"top_eV": 2.2, "neighbours_at_the_top_Å": "N 1.97, Si 2.16", "next_site_eV": 1.0, "neighbours_there_Å": "N 2.13, O 2.15, Si 2.61, Si 2.64", "guest_moves_Å": 3.5, "film's_largest_move_Å": 0.5, "lesser_sites_passed": 1}, {"top_eV": 2.26, "neighbours_at_the_top_Å": "O 2.15, N 2.48, N 2.55", "next_site_eV": 0.94, "neighbours_there_Å": "N 2.04, O 2.04, Si 2.37", "guest_moves_Å": 2.6, "film's_largest_move_Å": 0.3, "lesser_sites_passed": 1}, {"top_eV": 2.03, "neighbours_at_the_top_Å": "Si 2.19, O 2.21, N 2.34, N 2.35", "next_site_eV": 0.83, "neighbours_there_Å": "N 2.00, O 2.08, Si 2.28", "guest_moves_Å": 1.5, "film's_largest_move_Å": 0.3}, {"top_eV": 1.94, "neighbours_at_the_top_Å": "N 2.16, Si 2.30, N 2.66, Si 2.91", "next_site_eV": 1.06, "neighbours_there_Å": "N 2.05, Si 2.14, N 2.21", "guest_moves_Å": 3.4, "film's_largest_move_Å": 0.9, "lesser_sites_passed": 3}, {"top_eV": 2.47, "neighbours_at_the_top_Å": "N 2.04, Si 2.38, N 2.42, Si 2.60, O 2.61, Si 2.76", "next_site_eV": 1.58, "neighbours_there_Å": "N 2.09, N 2.21, Si 2.31, Si 2.57", "guest_moves_Å": 2.7, "film's_largest_move_Å": 0.7}, {"top_eV": 1.92, "neighbours_at_the_top_Å": "N 2.11, Si 2.46", "next_site_eV": 1.75, "neighbours_there_Å": "N 2.22, O 2.28, Si 2.49", "guest_moves_Å": 1.3, "film's_largest_move_Å": 0.3}], "film's_bonds_changed_at_the_end": {"made": {"Si–N": 1}}, "lasting_change_in_the_film_eV": 0.0}}, "cell 3": {"search": "6 paths that a learned potential proposed, 464 pulls (79 of them drawing together atoms of the film that had lost a bond) and 14 bands met 134 sites and 43 converged saddles, in 12,975 force calls, of which the last 7,394 gained little or nothing.", "barrier_eV": {"r²SCAN": 3.27, "r²SCAN+rVV10": 3.32, "PBEsol": 3.15, "HSE06": 3.15, "DD-PBE0": 3.13}, "r²SCAN": {"lowest_site": {"film's_bonds_changed": {"broken": {"Si–N": 3}, "made": {"Si–N": 2}}, "neighbours_Å": "N 2.12, Si 2.24, N 2.27, N 2.29", "guest's_Bader_charge_e": -0.31, "cell's_moment_μB": 0, "highest_filled_level": {"over_the_film's_valence_edge_eV": 0.21, "share_on_the_guest": 0.45}, "lowest_empty_level": {"over_the_film's_valence_edge_eV": 2.89, "share_on_the_guest": 0.4}, "film's_strain_energy_eV": 2.9, "atoms_within_3.6_Å_of_the_guest_xyz": "N 0.85 -0.76 -1.79; Si 1.03 -1.76 0.92; N -1.04 0.70 1.90; N 0.65 2.10 -0.63; Si 2.56 -0.70 -1.14; N 2.64 -1.17 0.52; Si 2.24 1.98 -0.17; N -2.99 0.43 -0.28; Si 0.11 0.26 -3.11; N 0.45 -1.72 2.56; Si -2.71 0.74 1.40; O 2.43 1.46 1.43; Si -0.34 -0.34 3.20; N -1.27 1.29 -2.70; Si -2.51 1.65 -1.43; Si -0.25 3.32 0.02; N 2.97 0.94 -1.45; O 1.20 -3.24 0.26; Si 0.33 -2.17 -2.74"}, "highest_top": {"distance_from_the_lowest_site_Å": 6.8, "film's_bonds_changed_since_then": {"broken": {"Si–N": 3}, "made": {"Si–N": 3}}, "neighbours_Å": "N 2.04, Si 2.23, O 2.36, N 2.39", "guest's_Bader_charge_e": -0.4, "cell's_moment_μB": 0, "highest_filled_level": {"over_the_film's_valence_edge_eV": 1.25, "share_on_the_guest": 0.48}, "film's_strain_energy_eV": 3.19, "atoms_within_3.6_Å_of_the_guest_xyz": "N 0.01 0.77 -1.89; Si 1.95 -0.41 -0.98; O -0.91 -1.15 1.85; N -0.34 2.29 0.57; Si -0.48 2.23 -1.09; O 0.97 0.38 2.54; Si -0.40 -0.65 -2.70; N 2.83 -0.54 0.48; N -0.76 -2.19 -1.86; Si -0.52 -0.02 3.00; N 0.86 -2.94 0.47; O 1.96 -2.01 -1.57; Si 2.46 -0.18 2.16; Si 0.66 -2.98 -1.25; Si -1.43 2.56 1.74; Si 2.44 -2.26 0.80; O -1.51 1.25 2.80; O 2.70 0.27 -2.25; O -2.06 2.42 -1.56; Si -2.38 -2.30 -1.26"}, "hops": [{"top_eV": 1.91, "neighbours_at_the_top_Å": "N 2.22, N 2.31, N 2.44, Si 2.58", "next_site_eV": 0.82, "neighbours_there_Å": "N 2.02, N 2.22, Si 2.22", "guest_moves_Å": 1.5, "film's_largest_move_Å": 1.6, "lesser_sites_passed": 1}, {"top_eV": 1.25, "neighbours_at_the_top_Å": "N 2.11, N 2.17, Si 2.24", "next_site_eV": 0.75, "neighbours_there_Å": "N 2.13, N 2.14, Si 2.26", "guest_moves_Å": 0.2, "film's_largest_move_Å": 1.0}, {"top_eV": 1.96, "neighbours_at_the_top_Å": "N 2.00", "next_site_eV": 0.36, "neighbours_there_Å": "N 2.05, Si 2.33, N 2.35, Si 2.44, N 2.48", "guest_moves_Å": 2.9, "film's_largest_move_Å": 0.9, "lesser_sites_passed": 1}, {"top_eV": 3.27, "neighbours_at_the_top_Å": "N 2.04, Si 2.23, O 2.36, N 2.39", "next_site_eV": 0.82, "neighbours_there_Å": "N 2.02, N 2.15, Si 2.25, Si 2.50", "guest_moves_Å": 5.0, "film's_largest_move_Å": 1.1, "lesser_sites_passed": 4}, {"top_eV": 2.48, "neighbours_at_the_top_Å": "N 2.08, Si 2.22, Si 2.45, N 2.57", "next_site_eV": 0.87, "neighbours_there_Å": "N 2.04, O 2.04, Si 2.17, O 2.52", "guest_moves_Å": 3.0, "film's_largest_move_Å": 1.0, "lesser_sites_passed": 1}, {"top_eV": 2.67, "neighbours_at_the_top_Å": "N 2.06, Si 2.29, O 2.47, O 2.58, N 2.58", "next_site_eV": 2.52, "neighbours_there_Å": "N 2.15, N 2.29, Si 2.32, O 2.43, O 2.62", "guest_moves_Å": 1.5, "film's_largest_move_Å": 1.4}], "film's_bonds_changed_at_the_end": {"broken": {"Si–N": 3}, "made": {"Si–N": 3}}, "lasting_change_in_the_film_eV": -0.06}}}, "doubts": ["Some of these results are doubtful; see the notes after them."], "notes_on_the_results": {"doubts": ["At the lowest site in cell 3, the guest binds to or undoes a flaw of the cell's own (N with 2 bonds), which may hold some of the charge, and may be rarer in a real film."]}, "run_times": ["further relaxations at one charge, in r²SCAN at the searches' cutoff, in our DFT code, 3 runs (111 atoms): 67 to 73 s each on one H100.", "a stretch of the search for hops, in r²SCAN at the searches' cutoff, in our DFT code, 5 runs (111 atoms): 335 to 1,006 s each on one H100.", "searches for saddles and their ends with a learned potential, and not DFT, 4 runs (111 atoms): 278 to 379 s each on one shared H100.", "saddles from proposed paths, in r²SCAN at the searches' cutoff, in our DFT code, 2 runs (111 atoms): 104 to 129 s each on one H100.", "bands that could complete a lower chain, in r²SCAN at the searches' cutoff, in our DFT code, 3 runs (111 atoms): 33 to 49 s each on one H100.", "single points in r²SCAN, with the search for lower states, in our DFT code, 10 runs (110 to 111 atoms): 55 to 546 s each on 8 vCPUs (AMD EPYC 9755).", "single points in r²SCAN, then r²SCAN+rVV10, then PBEsol, with the search for lower states, in our DFT code, 7 runs (111 atoms): 123 to 304 s each on 8 vCPUs (AMD EPYC 9755).", "single points in HSE06, then DD-PBE0, with the search for lower states, in our DFT code, 7 runs (111 atoms): 27 to 54 s each on one H100.", "relaxations of the film with the guest taken out, in r²SCAN at the searches' cutoff, in our DFT code, 3 runs (110 atoms): 129 to 230 s each on 4 vCPUs (AMD EPYC 9755)."]}